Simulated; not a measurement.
{"formula": "AcMgTcO6", "space_group": "P312", "property": "relaxed structure and formation energy", "method": {"name": "r²SCAN", "program": "dft", "known_error": "On oxides and halides in our tests, it missed measured formation enthalpies by 0.07 eV per atom and volumes by 1% on average."}, "notes": ["A learned potential took the relaxation's first steps, and DFT finished it. No distortion of lower symmetry was looked for, except any that an order of spins or orbitals brings, so the crystal may be unstable against one.", "The values with spin–orbit coupling rest on a further run, with no atom moved. All the others leave it out.", "The hull is built from a list of measured and predicted phases of these elements, in the same method. Most of those were relaxed by a learned potential and then loosely by DFT, which in a few left the potential's cell as it was.", "In our tests the cohesive energies of 22 transition metals missed by 0.4 eV per atom on average, and a compound carries its elements' errors in proportion.", "The density takes Tc's mass number as 98.", "The formation energy is relative to hcp Mg, fcc Ac, hcp Tc and O₂ molecules.", "Our list of phases has no other structure of this formula, so none was compared.", "Technetium and actinium have no stable isotopes, so this crystal is radioactive.", "The gap in r²SCAN is typically 20 to 30% too narrow, by our tests.", "With spin–orbit coupling a gap in r²SCAN is usually too narrow, so it needn't be nearer the real one than the gap without."], "values": {"formation_energy_eV_per_atom": -2.431, "energy_above_hull_meV_per_atom": 50, "cohesive_energy_eV_per_atom": 5.6, "band_gap_eV": 1.45, "gap_is_direct": false, "least_direct_gap_eV": 1.49, "density_g_per_cm3": 5.96, "volume_Å3_per_atom": 13.78, "magnetic_order": "none", "formation_energy_with_spin_orbit_eV_per_atom": -2.43, "band_gap_with_spin_orbit_eV": 1.34, "least_direct_gap_with_spin_orbit_eV": 1.43, "dimensions_of_bonding": 3, "is_polar": false, "nearest_neighbours_Å": {"Tc–O": 1.87, "Mg–O": 2.04, "Ac–O": 2.52}, "neighbours": {"Mg": "6 O at 2.04 Å [MgO₆ octahedron, angles 75 to 97°]", "Ac": "6 O at 2.52 Å [AcO₆ octahedron, angles 86 to 97°]", "Tc": "6 O at 1.87 Å [TcO₆ octahedron, angles 84 to 97°]", "O": "1 Tc at 1.87 Å, 1 Mg at 2.04 Å and 1 Ac at 2.52 Å"}, "shortest_distances_of_other_pairs_Å": {"Mg–Tc": 3.01, "Mg–Ac": 4.0, "Ac–Tc": 4.0}, "lowest_mixture_of_other_formulas": [{"formula": "Ac3TcO8", "space_group": "Cmcm", "share_of_atoms": 0.444, "formation_energy_eV_per_atom": -2.922, "structure_is_by_analogy": true}, {"formula": "MgTc2O8", "space_group": "P-3m1", "share_of_atoms": 0.407, "formation_energy_eV_per_atom": -1.82, "structure_is_by_analogy": true}, {"formula": "MgO", "space_group": "Fm-3m", "share_of_atoms": 0.148, "formation_energy_eV_per_atom": -2.973, "structure_is_from": "the Materials Project"}], "energy_above_that_mixture_meV_per_atom": 50}, "structure": {"cell": {"a": 5.221, "c": 5.254}, "sites": [["Mg", "1a", 0, 0, 0], ["Ac", "1d", "1/3", "2/3", 0.5], ["Tc", "1e", "2/3", "1/3", 0], ["O", "6l", 0.3579, 0.0598, 0.7943]], "relaxed_in": "r²SCAN", "before_relaxation": {"source": "a calculated one from the Alexandria database", "space_group": "P312", "cell": {"a": 5.284, "c": 5.283}, "sites": [["Mg", "1a", 0, 0, 0], ["Ac", "1d", "1/3", "2/3", 0.5], ["Tc", "1e", "2/3", "1/3", 0], ["O", "6l", 0.3574, 0.0554, 0.7931]]}}, "notes_on_the_results": {"notes": ["Through its 6 O, Mg shares edges with 3 Tc, and corners with 6 Ac. Through its 6 O, Ac shares corners with 6 Mg and 6 Tc. Through its 6 O, Tc shares edges with 3 Mg, and corners with 6 Ac.", "No moments survive from a start with parallel spins.", "The band gap is indirect, from a point near k = (0.25, −0.13, 0.08) to Γ. The least direct gap lies at Γ. Here k is in the reciprocal axes of the conventional cell."]}, "run_times": {"relaxation_and_ground_state": ["The learned potential PET-MAD, first guess at the structure, which DFT may not use (9 atoms): 11 s on 4 vCPUs (AMD EPYC).", "r²SCAN single point, 3 runs (9 atoms): from 10 s (4×4×4 k-mesh) to 37 s (81 k-points, spin-polarised) on 4 vCPUs (Intel Xeon), summing to 73 s.", "r²SCAN relaxation (9 atoms, 81 k-points, 7 steps): 93 s on 4 vCPUs (Intel Xeon).", "r²SCAN single point with band energies, 2 runs (9 atoms, 81 k-points): 9 s (bands at 15 k-points) and 34 s (bands at 66 k-points) on 4 vCPUs (Intel Xeon).", "r²SCAN+SOC single point with band energies (9 atoms, 4×4×4 k-mesh, bands at 11 k-points): 62 s on 4 vCPUs (Intel Xeon).", "r²SCAN+SOC single point with band energies (9 atoms, 4×4×4 k-mesh, with a search for the band edges over many further k-points): 76 s on 16 vCPUs (Intel Xeon).", "Together these used 39 vCPU-minutes."]}}